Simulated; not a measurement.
{"formula": "Sn2O3", "space_group": "R-3", "property": "refractive index and optical absorption", "method": {"name": "r²SCAN+rVV10 by independent particles, moved to HSE06's gap, without excitons, local fields, phonons or spin–orbit coupling", "program": "dft", "known_error": "In our tests on 54 crystals with direct gaps over 1.2 eV, it missed the refractive index measured below the gap by 3% on average, while Abbe numbers were about a quarter too high, and absorption near the edge was often only half the measured."}, "notes": ["Local fields would lower the index and the absorption most for light polarised perpendicular to its layers. In our tests on four layered semiconductors, that index less the one within the layers was 0.2 to 0.6 too high, so a large birefringence may be half the real one, and a small one many times too small or of the wrong sign.", "The onsets share the error of HSE06's gap. In our tests on 31 oxides and halides of Zn, Cd, Ga, In, Ge, Sn or Sb, HSE06's gap was nearly always narrower than the measured one, by 0.55 eV on average.", "The remaining notes are on the crystal's structure and ground state.", "The gap in r²SCAN+rVV10 is typically 20 to 30% too narrow, by our tests."], "caution": "The crystal's structure or ground state is in some doubt; see the notes after the results.", "values": {"refractive_index_at_long_wavelengths": 2.08, "electronic_permittivity": 4.31, "refractive_index_at_589_nm": 2.18, "refractive_index_at_589_nm_by_polarisation": {"across c": 2.21, "along c": 2.11}, "birefringence_at_long_wavelengths": 0.086, "birefringence_at_589_nm": 0.097, "abbe_number": 13, "onset_of_direct_absorption_at_1_per_μm_eV": 3.54, "onset_above_band_gap_eV": 0.32, "onset_of_direct_absorption_at_10_per_μm_eV": 3.85, "direct_absorption_at_589_nm_per_μm": 0, "efficiency_of_an_ideal_solar_cell_0.5_μm_thick_by_direct_absorption_percent": 1.0}, "structure": {"cell": {"a": 5.314, "c": 20.602}, "sites": [["Sn", "6c", 0, 0, 0.1072], ["Sn", "6c", 0, 0, 0.3331], ["O", "18f", 0.0009, 0.3472, 0.0541]], "relaxed_in": "r²SCAN+rVV10", "starting_structure": "a calculated one from the Open Quantum Materials Database"}, "ground_state": {"method": "r²SCAN+rVV10", "program": "dft", "energy_above_hull_meV_per_atom": 85, "magnetic_order": "none"}, "notes_on_the_results": {"notes": ["Every transition is moved up by 0.56 eV, which makes the least direct gap 3.50 eV, as in HSE06. The band gap in HSE06 is 3.21 eV, and without phonons nothing is absorbed between the two.", "The transition across r²SCAN+rVV10's least direct gap, at Γ, is allowed: its Kane energy 2|p|²/m is 2.16 eV, as a mean over polarisations (0.00 across c and 6.5 along c).", "Some polarisation reaches 1 per μm at 3.50 eV, and at 3.78 eV all of them do, a spread of 0.28 eV. By axis, it is first reached at 3.78 eV across c and 3.50 eV along c.", "Up to 11 eV, the mean ε₂, smoothed, has peaks of 5.3 at 4.1 eV, 3.8 at 5.9 eV and 3.4 at 8.0 eV.", "The remaining notes are on the crystal's structure and ground state.", "Only estimates put some other structures of this formula higher, so one may still be lower. They rest partly on a stored DFT result in the DFT code's r²SCAN, shifted by a fit to the scale of the DFT code's r²SCAN+rVV10, and partly on a structure that a learned potential relaxed, and DFT didn't."]}, "run_times": {"this_property": ["HSE06 single point with band energies (10 atoms, 81 k-points, bands at 3 k-points): 14 s on 16 vCPUs (AMD EPYC).", "r²SCAN+rVV10 single point with independent-particle optics, 2 runs (10 atoms, 108 k-points): 14 s (1 k-point for the optics, 18 empty bands) and 6.1 min (35 empty bands) on 4 vCPUs (AMD EPYC).", "Together these used 29 vCPU-minutes."]}}